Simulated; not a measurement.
{"formula": "BaY4Si5O17", "space_group": "P2_1/m", "property": "point defect", "of": {"defect": "Tb on Y's site", "site": ["Y", "4f", 0.3011, 0.0389, 0.6182]}, "method": {"name": "HSE06 supercell at one k-point, with the atoms held where r²SCAN left them after a search in PBEsol, and corrected for its size, with the 4f electrons of Tb held in the core, as many as Tb³⁺ has", "program": "VASP 6.6.1, with our DFT code for the band gap and the permittivities, and pydefect 0.10.1 for the correction", "known_error": "This sort of defect wasn't checked systematically, but donors' levels deeper than 0.1 eV were 0.3 eV from measured ones on average, and anion vacancies' 0.5 eV; any level at which the 4f shell of Tb gains or loses an electron is missing, and so is any charge that needs one."}, "notes": ["An electron that might trap itself beside it wasn't sought.", "The remaining notes are on the crystal's structure and ground state.", "The gap in r²SCAN is typically 20 to 30% too narrow, by our tests."], "caution": "Some of these results are doubtful; see the notes after them.", "structure": {"cell": {"a": 5.542, "b": 19.794, "c": 6.881, "beta": 106.65}, "sites": [["Ba", "2e", 0.2433, 0.25, 0.3107], ["Y", "4f", 0.3011, 0.0389, 0.6182], ["Y", "4f", 0.3523, 0.6584, 0.0185], ["Si", "2e", 0.0644, 0.25, 0.7807], ["Si", "4f", 0.1968, 0.0608, 0.0956], ["Si", "4f", 0.2284, 0.6358, 0.4927], ["O", "2a", 0, 0, 0], ["O", "2e", 0.3559, 0.25, 0.9186], ["O", "2e", 0.8665, 0.25, 0.9142], ["O", "4f", 0.0184, 0.1837, 0.6304], ["O", "4f", 0.0437, 0.1284, 0.1151], ["O", "4f", 0.1031, 0.5635, 0.5188], ["O", "4f", 0.3624, 0.6735, 0.703], ["O", "4f", 0.3696, 0.0732, 0.9412], ["O", "4f", 0.3741, 0.0342, 0.3131], ["O", "4f", 0.4194, 0.6295, 0.3516]], "relaxed_in": "r²SCAN", "starting_structure": "a calculated one from the Materials Project"}, "values": {"stable_charges": null, "transition_levels": null}, "ground_state": {"method": "r²SCAN", "program": "our DFT code", "energy_above_hull_meV_per_atom": 0, "magnetic_order": "none"}, "notes_on_the_results": {"notes": ["Charges from +2 to −2 were calculated, in a supercell of 162 atoms whose images lie 10.0 Å apart. There, at one mean-value k-point, away from Γ, VASP relaxed 18 defect structures with PBEsol, and then, with r²SCAN, the best at each charge that the defect held. A relaxation stops, often at its first step in the second functional, once it is predicted to gain under 4 meV more in the first or 8 meV in the second, and that gain is counted. One that runs out of steps may have up to 50 meV left. The size correction (after Kumagai and Oba) uses a static permittivity of 8.8 to 10.8 by axis. Of two sites it is on the one that is lowest at a charge of 0, by 0.01 eV in PBEsol. Its other charges were started only there, and on another site its levels may differ.", "VASP then ran HSE06 on two of the defect's structures and on the perfect cell, with the atoms held. Those are the states that were stable in r²SCAN or might become so, and the hybrid hasn't tested any other charge. The valence-band top is the perfect cell's highest level, moved by r²SCAN's step from its k-point to the true top, and the gap of 6.6 eV is HSE06's by our DFT code.", "Its levels in HSE06 aren't settled, since the study in r²SCAN, with self-interaction taken out, traps a hole on it, and the hybrid binds it less than that study does, and by under 0.6 eV if at all, on a structure from that study.", "Counting from the valence-band top, the study from r²SCAN's energies, in the same gap, has (+1/0) at 1.17 eV. That study's energy at a charge of +1 isn't plain r²SCAN's, whose self-interaction tends to spread a carrier. The trapped hole's energy is taken from its orbital, as calculated in the same structure without that carrier. Not all of that study's levels are settled.", "These further numbers aren't settled. By HSE06's own states, at +1 and 0, (+1/0) lies 0.36 eV above the valence-band top."]}, "run_times": {"this_property": ["Our DFT code, r²SCAN single point (54 atoms, 12 k-points): 11 s on 16 vCPUs (AMD EPYC).", "Our DFT code, HSE06 single point with band energies (54 atoms, 10 k-points, bands at 2 k-points): 4.4 min on 32 vCPUs (AMD EPYC).", "Our DFT code, r²SCAN single point with band energies (54 atoms, 24 k-points, bands at 4 k-points): 20 s on 16 vCPUs (AMD EPYC).", "Our DFT code, r²SCAN DFPT Γ-point phonons, permittivity and Born charges with their ground state (54 atoms, 12 k-points, further k-points of its own for the field's response): 5.2 min on 16 vCPUs (AMD EPYC).", "pydefect, finite-size charge corrections, 21 runs: 2 to 6 s each on 4 vCPUs, summing to 72 s.", "Its runs, timed or not, include those on the perfect crystal, and the semilocal search for the defect's structures."]}}